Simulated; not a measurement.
{"formula": "Rb2SrP2O6", "space_group": "C2/m", "property": "Bader charges", "method": {"name": "r²SCAN, with Bader's analysis of the density", "program": "our DFT code", "known_error": "In our tests on over 100 crystals, our DFT code's and VASP's mean charges of an element differed by 0.01 e in the median, and by about 0.3 e at most, in perchlorates, where our DFT code's match a calculation with all the electrons."}, "notes": ["A Bader charge is not an oxidation state: in a salt it's usually smaller, and in an alloy it also counts how the atoms share the space.", "Our own script averages the atoms' charges, and gives any maximum of the density on a bond between two like atoms of a non-metal or metalloid to those atoms.", "The remaining notes are on the crystal's structure and ground state.", "The gap in r²SCAN is typically 20 to 30% too narrow, by our tests."], "structure": {"cell": {"a": 10.479, "b": 5.996, "c": 6.954, "beta": 122.39}, "sites": [["Rb", "4i", 0.2191, 0, 0.6938], ["Sr", "2a", 0, 0, 0], ["P", "4i", 0.4517, 0, 0.3162], ["O", "4i", 0.2795, 0, 0.1999], ["O", "8j", 0.0097, 0.2875, 0.2643]], "relaxed_in": "r²SCAN", "starting_structure": "a calculated one from the Alexandria database"}, "values": {"mean_charges_e": {"Rb": 0.87, "Sr": 1.69, "P": 3.03, "O": -1.58}, "mean_basin_volumes_Å3": {"Rb": 25.2, "Sr": 17.0, "P": 5.4, "O": 17.7}}, "ground_state": {"method": "r²SCAN", "program": "our DFT code", "energy_above_hull_meV_per_atom": 3, "magnetic_order": "none"}, "run_times": {"this_property": ["Our DFT code, r²SCAN single point with Bader charges (11 atoms, 245 k-points): 11 s on 4 vCPUs (AMD EPYC)."]}}